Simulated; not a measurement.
{"formula": "SrTeO3", "space_group": "P2_1/c", "property": "effective masses", "method": {"name": "r²SCAN without spin–orbit coupling or phonons, as the bare bands' conductivity masses, averaged over each edge's carriers at 300 K", "program": "The DFT code and BoltzTraP2 26.3.1", "known_error": "We have no test on bands as narrow as its holes', whose masses depend strongly on the functional, and whose real carriers often hop as small polarons, while in our tests the electrons' masses of 12 semiconductors were 8% off HSE06's."}, "notes": ["A carrier's mass is the harmonic mean over directions.", "The distance to the next band is the least at one k-point, among the states within 0.1 eV of the edge.", "Spin–orbit coupling on its heavy atoms can change the masses markedly.", "Coordinates of k are in the reciprocal axes of the conventional cell.", "The remaining notes are on the crystal's structure and ground state.", "The gap in r²SCAN is typically 20 to 30% too narrow, by our tests."], "caution": "Some of these results are doubtful; see the notes after them.", "values": {"electron_mass_mₑ": 1.3, "electron_masses_by_direction_mₑ": {"at 4° from the normal to the ab plane": 0.83, "at 4° from a": 1.1, "along b": 5.1}, "electron_density_of_states_mass_mₑ": 2.2, "effective_density_of_conduction_states_at_300_K_per_cm3": 8e+19, "conduction_bottom_at": "Γ", "distance_to_the_next_conduction_band_eV": 0.18, "hole_mass_mₑ": 5.1, "hole_masses_by_direction_mₑ": {"along a": 2.8, "along b": 6.5, "normal to the ab plane": 12}, "hole_density_of_states_mass_mₑ": 9.1, "effective_density_of_valence_states_at_300_K_per_cm3": 6.9e+20, "valence_top_at": "zone-boundary point k = (0.5, 0.5, −0.5)", "distance_to_the_next_valence_band_eV": 0.0}, "structure": {"cell": {"a": 6.796, "b": 7.238, "c": 8.716, "beta": 126.73}, "sites": [["Sr", "4e", 0.139, 0.1286, 0.3695], ["Te", "4e", 0.372, 0.6689, 0.6048], ["O", "4e", 0.0881, 0.6839, 0.9799], ["O", "4e", 0.2221, 0.0297, 0.9368], ["O", "4e", 0.394, 0.5899, 0.8189]], "relaxed_in": "r²SCAN", "starting_structure": "a calculated one from the Materials Project"}, "ground_state": {"method": "r²SCAN", "program": "dft", "energy_above_hull_meV_per_atom": 0, "magnetic_order": "none"}, "notes_on_the_results": {"notes": ["Two bands meet at the valence top.", "With spin–orbit coupling the conduction bottom is at a point near k = (0, 0.17, 0), so the electrons' masses may differ from these."]}, "run_times": {"this_property": ["r²SCAN single point with band energies, 6 runs (20 atoms, 36 k-points): from 12 s (bands at 89 k-points) to 23 s (bands at 320 k-points) on 16 vCPUs (AMD EPYC), summing to 1.7 min.", "r²SCAN single point with band energies (20 atoms, 36 k-points, bands at 2 k-points): 13 s on 4 vCPUs (AMD EPYC).", "BoltzTraP2, band interpolation and Boltzmann transport (20 atoms, 6 bands, 654 irreducible k-points): 18 s on 4 vCPUs (AMD EPYC).", "Together these used 29 vCPU-minutes."]}}